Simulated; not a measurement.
{"formula": "Cs2Cd3Te4", "space_group": "Ibam", "property": "the gap in a hybrid whose share of exact exchange follows the crystal's screening", "method": {"name": "a dielectric-dependent hybrid, starting from the crystal as relaxed in r²SCAN+rVV10", "program": "dft", "run_in": "DD-r²SCANH with spin–orbit coupling", "in_general": "DD-r²SCANH is r²SCAN with a share 1/ε∞ of exact exchange at every range. Elements beyond Ni bring spin–orbit coupling, except beside some lanthanides. Zero-point motion, narrowing wide gaps by up to 1 eV, is omitted. Allowing for both, over 39 solids (Riemelmoser et al., 2026, Nat. Commun. 17, 8323) its mean error was 0.1 eV for gaps under 4.5 eV and 0.4 above. HSE06 rivals it only below 2 eV. The DFT code gives the permittivity and the levels, and our own scripts find the band edges among them.", "caveats": ["This hybrid has no fitted number, but its authors chose r²SCAN as its base by agreement with measured band gaps, and this crystal may have been among those compared."]}, "structure": {"cell": {"a": 6.716, "b": 13.124, "c": 15.493}, "sites": [["Cs", "8j", 0.2309, 0.3779, 0], ["Cd", "4a", 0, 0, 0.25], ["Cd", "8g", 0, 0.2719, 0.25], ["Te", "16k", 0.2267, 0.8699, 0.3595]], "relaxed_in": "r²SCAN+rVV10", "starting_structure": "a measured one from the Crystallography Open Database"}, "values": {"band_gap_by_DD-r²SCANH_in_eV": 2.84, "excess_of_the_least_direct_gap_over_the_band_gap_by_DD-r²SCANH_in_eV": 0, "electronic_permittivity_by_r²SCAN": 5.6}, "notes_on_the_results": {"notes": ["The DFT code calculated the crystal as relaxed in r²SCAN+rVV10, with no atom moved, in the dielectric-dependent hybrid DD-r²SCANH, which here is r²SCAN with 17.8% exact exchange at every range.", "That share is the inverse of the electronic permittivity, which by perturbation theory in r²SCAN is 5.60, the mean of the principal values 5.14, 5.80 and 5.87.", "Band gap in DD-r²SCANH, with spin–orbit coupling: 2.84 eV, direct, at Γ. Without the coupling the band gap is 3.08 eV. The change that the coupling makes was found on a coarser k-mesh."]}, "run_times": {"this_calculation": ["r²SCAN DFPT permittivity and Born charges with their ground state (18 atoms, 24 k-points, 24-point k-mesh for the density and further k-points of its own for the field's response): 3.1 min on 16 vCPUs (Intel Xeon).", "r²SCAN-based global hybrid single point with band energies, 2 runs (18 atoms): 4.7 min (24 k-points, bands at 2 k-points) and 4.9 min (12 k-points, bands at 4 k-points) on 32 vCPUs (Intel Xeon).", "r²SCAN+SOC single point with band energies (18 atoms, 12 k-points, with a search for the band edges over many further k-points): 47 s on 16 vCPUs (Intel Xeon).", "r²SCAN-based global hybrid+SOC single point (18 atoms, 12 k-points): 22 min on 32 vCPUs (AMD EPYC).", "Together these used 18 vCPU-hours."]}}